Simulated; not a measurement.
{"formula": "MgMoO4", "space_group": "C2/m", "property": "point defect", "of": {"defect": "Nb on Mo's site", "site": ["Mo", "4i", 0.2697, 0, 0.905]}, "method": {"name": "HSE06 supercell at one k-point, with the atoms held where r²SCAN left them after a search in PBEsol, and corrected for its size", "program": "VASP 6.6.1, with our DFT code for the band gap and the permittivities, and pydefect 0.10.1 for the correction", "known_error": "Only two deep acceptors' levels were checked, which were 0.06 and 0.13 eV deeper than measured; it binds localised holes less deeply than our study in r²SCAN, by up to 2 eV in the widest gaps."}, "notes": ["Where Nb has a partly filled d or f shell, its levels are less sure, since its structures and spins are r²SCAN's, and a hybrid too can misplace such a shell.", "Only the nearest neighbours are listed, so longer bonds may be left out.", "In such a compound of Mo, HSE06's gap may be too wide as well as too narrow, and the levels' depths err with it.", "The remaining notes are on the crystal's structure and ground state.", "In a wide-gap oxide of Ti, V, Nb, Ta, Mo or W, the gap in r²SCAN is typically 0 to 15% below the measured edge of absorption, by our tests."], "caution": "Some of these results are doubtful; see the notes after them.", "structure": {"cell": {"a": 10.289, "b": 9.276, "c": 7.042, "beta": 107.12}, "sites": [["Mg", "4g", 0, 0.1793, 0], ["Mg", "4i", 0.201, 0, 0.3579], ["Mo", "4h", 0, 0.2496, 0.5], ["Mo", "4i", 0.2697, 0, 0.905], ["O", "4i", 0.1407, 0, 0.0392], ["O", "4i", 0.1995, 0, 0.6453], ["O", "8j", 0.0417, 0.1527, 0.3037], ["O", "8j", 0.1343, 0.3441, 0.0282], ["O", "8j", 0.1419, 0.3555, 0.6084]], "relaxed_in": "r²SCAN", "starting_structure": "a measured one from the Crystallography Open Database"}, "values": {"host_band_gap_eV": 5.2, "stable_charges": null, "transition_levels": [{"charges": "+2/0", "above_valence_band_eV": null, "below_conduction_band_eV": null}, {"charges": "0/-1", "above_valence_band_eV": 1.47, "below_conduction_band_eV": 3.72}]}, "ground_state": {"method": "r²SCAN", "program": "our DFT code", "energy_above_hull_meV_per_atom": 0, "magnetic_order": "none"}, "notes_on_the_results": {"notes": ["Charges from +3 to −1 were calculated, in a supercell of 96 atoms whose images lie 10.6 Å apart. There, at one mean-value k-point, away from Γ, VASP relaxed 16 defect structures with PBEsol, and then, with r²SCAN, the best at each charge that the defect held. A relaxation stops, often at its first step in the second functional, once it is predicted to gain under 4 meV more in the first or 8 meV in the second, and that gain is counted. One that runs out of steps may have up to 50 meV left. The size correction (after Kumagai and Oba) uses a static permittivity of 6.8 to 7.3 by axis. Of two sites it is on the one that is lowest at a charge of −1, by 0.05 eV in PBEsol. Its other charges were started only there, and on another site its levels may differ.", "VASP then ran HSE06 on five of the defect's structures and on the perfect cell, with the atoms held. Those are the states that were stable in r²SCAN or might become so, and the hybrid hasn't tested any other charge. The valence-band top is the perfect cell's highest level, moved by r²SCAN's step from its k-point to the true top, and the gap of 5.2 eV is HSE06's by our DFT code.", "The study in r²SCAN has these doubts. The closed shell at a charge of +1 came out unstable beside a stable open one, from whose structure it wasn't started. So a lower form or spin of it may have been missed, and its energy and levels aren't settled. By this method a hole also traps itself in the perfect crystal, by 0.75 eV, so no more than the rest of its depth binds it to the defect. The hybrid ran only on its structures, so a level beside a charge of +1 isn't settled here either.", "As the Fermi level rises through the gap, the defect's charge seems to go from +2 to 0, then −1. (+2/0) isn't settled, and came out 1.35 eV above the valence-band top and 3.84 eV below the conduction-band bottom. It takes more than one electron at once, but there the charge +1 lies 0.02 eV higher, so near that a negative U isn't shown. (0/−1) lies 1.47 eV above the valence-band top and 3.72 eV below the conduction-band bottom.", "Counting from the valence-band top, the study from r²SCAN's energies, in the same gap, has (+2/0) unsettled at 0.97 eV; (0/−1) at 2.02 eV. That study's energy at a charge of 0 isn't plain r²SCAN's, whose self-interaction tends to spread a carrier. The trapped hole's energy is taken from its orbital, as calculated in the same structure without that carrier. Not all of that study's levels are settled.", "At a charge of −1, it has 4 O at 1.82 to 1.95 Å, where Mo had 4 O at 1.74 to 1.84 Å. At a charge of 0, with one unpaired electron and 69% of the atoms' spin on two O, it has 4 O at 1.83 to 1.92 Å, where Mo had 4 O at 1.74 to 1.84 Å. At a charge of +2, with one unpaired electron and 92% of the atoms' spin on two O, it has 4 O at 1.79 to 2.16 Å, where Mo had 4 O at 1.74 to 1.84 Å (of which 1 O is now 2.20 Å away), and lies 1.3 Å off the site, and one O atom has moved 2.0 Å off its site.", "At a charge of 0, HSE06 leaves a force of 1.2 eV/Å, net of any in the perfect cell, on an atom, so that state might gain up to some tenths of an eV by relaxing. With self-interaction taken out, the study in r²SCAN traps a hole 2.02 eV from the valence-band top, at a charge of 0. Methods can differ by half an eV or more on such a carrier, even on one structure."]}, "run_times": {"this_property": ["Our DFT code, r²SCAN single point (24 atoms, 36 k-points): 21 s on 4 vCPUs (Intel Xeon Platinum 8259CL).", "Our DFT code, HSE06 single point with band energies (24 atoms, 18 k-points, bands at 5 k-points): 87 s on 16 vCPUs (AMD EPYC).", "Our DFT code, r²SCAN single point with band energies (24 atoms, 75 k-points, bands at 4 k-points): 7 s on 16 vCPUs (AMD EPYC).", "Our DFT code, r²SCAN DFPT Γ-point phonons, permittivity and Born charges with their ground state (24 atoms, 36 k-points, further k-points of its own for the field's response): 3.5 min on 4 vCPUs (Intel Xeon Platinum 8375C).", "pydefect, finite-size charge corrections, 29 runs: 2 to 6 s each on 4 vCPUs, summing to 87 s.", "Its runs, timed or not, include those on the perfect crystal, and the semilocal search for the defect's structures."]}}